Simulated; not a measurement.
{"formula": "RuB2", "space_group": "P6_3/mmc", "property": "Mössbauer parameters", "of": {"nucleus": "99Ru"}, "method": {"name": "r²SCAN", "program": "dft", "known_error": "In our tests its isomer shifts missed 11 measured ones by 0.06 mm/s on average, of a range of 1.9."}, "notes": ["The parameters are for atoms at rest. Velocities are for the γ ray of 89.4 keV. The coupling is eQVzz, for the excited level's tabulated quadrupole moment Q of +231 mb (Stone, IAEA, INDC(NDS)-0833, 2021).", "The isomer shift is against Ru metal, from the density at the nucleus by a straight line that is fitted to the measured shifts of 11 sites. Four of those are complex ions, which we calculated in salts of our own choice. We haven't compared this nucleus's calculated couplings with measured ones."], "values": {"sites": {"Ru": {"isomer_shift_mm_per_s": -0.22, "quadrupole_coupling_mm_per_s": -0.35, "Vzz_1e21_V_per_m2": -4.53, "asymmetry": 0, "Vzz_axis": "along c (towards a neighbouring B)"}}}, "structure": {"cell": {"a": 2.913, "c": 7.24}, "sites": [["Ru", "2c", "1/3", "2/3", 0.25], ["B", "4f", "1/3", "2/3", 0.5528]], "relaxed_in": "r²SCAN", "starting_structure": "a calculated one from the Alexandria database"}, "ground_state": {"method": "r²SCAN", "program": "dft", "energy_above_hull_meV_per_atom": 16, "magnetic_order": "none"}, "notes_on_the_results": {"notes": ["By Löwdin's projections, Ru's d orbitals hold 7.06 electrons, and dxy + dx²−y² − (dxz + dyz)/2 − dz² is +0.34, with z along the axis of Vzz. These counts move charge from anions to cations, so they compare only between sites with like neighbours, and to about 0.03 electron. A positive imbalance makes Vzz more positive, but uneven p orbitals, which aren't counted, often outweigh it.", "The remaining notes are on the crystal's structure and ground state.", "The crystal lies 16 meV per atom above another structure of this formula, a measured one (COD 1510818) in space group Pmmn."]}, "run_times": {"this_property": ["r²SCAN single point with electric field gradients, 2 runs (6 atoms): 6 s (4,356 k-points) and 11 s (9,408 k-points) on 4 vCPUs (AMD EPYC).", "r²SCAN single point (6 atoms, 2,023 k-points): 6 s on 4 vCPUs (AMD EPYC).", "Together these used 92 vCPU-seconds."]}}